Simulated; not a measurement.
{"formula": "K2Tl2S3", "space_group": "C2/m", "property": "Bader charges", "method": {"name": "r²SCAN+rVV10, with Bader's analysis of the density", "program": "our DFT code", "known_error": "In our tests on over 100 crystals, our DFT code's and VASP's mean charges of an element differed by 0.01 e in the median, and by about 0.3 e at most, in perchlorates, where our DFT code's match a calculation with all the electrons."}, "notes": ["Sites are numbered by element in the order of the structure's list, and are given only where an element's atoms differ by 0.05 e or more.", "A Bader charge is not an oxidation state: in a salt it's usually smaller, and in an alloy it also counts how the atoms share the space.", "Our own script averages the atoms' charges, and gives any maximum of the density on a bond between two like atoms of a non-metal or metalloid to those atoms.", "The values leave out spin–orbit coupling.", "The remaining notes are on the crystal's structure and ground state.", "Without spin–orbit coupling, a narrow gap in r²SCAN+rVV10 of a compound of Sb, Te, Hg or Tl can be too wide as well as too narrow."], "values": {"mean_charges_e": {"K": 0.82, "Tl": 0.64, "S": -0.97}, "charges_of_unlike_sites_e": {"S1": -0.91, "S2": -1.01}, "mean_basin_volumes_Å3": {"K": 21.9, "Tl": 30.7, "S": 34.5}}, "structure": {"cell": {"a": 15.083, "b": 4.276, "c": 7.423, "beta": 111}, "sites": [["K", "4i", 0.3866, 0, 0.1414], ["Tl", "4i", 0.156, 0, 0.3166], ["S", "2a", 0, 0, 0], ["S", "4i", 0.2268, 0, 0.7085]], "relaxed_in": "r²SCAN+rVV10", "starting_structure": "a calculated one from the Alexandria database"}, "ground_state": {"method": "r²SCAN+rVV10", "program": "our DFT code", "energy_above_hull_meV_per_atom": 80, "magnetic_order": "none"}, "notes_on_the_results": {"notes": ["The basins leave out 7% of the cell, where the density is under 0.001 electrons per bohr³."]}, "run_times": {"this_property": ["Our DFT code, r²SCAN+rVV10 single point with Bader charges (7 atoms, 200 k-points): 39 s on 4 vCPUs (Intel Xeon)."]}}